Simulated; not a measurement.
{"formula": "Ca4GdO(BO3)3", "space_group": "Cm", "property": "surface energy and band edges", "of": {"face": "(0 0 1)", "terminations": ["2 O, with Gd at 0.40 Å beneath it as cut", "2 O, with B at 0.17 Å beneath it as cut"]}, "method": {"name": "r²SCAN on a slab", "program": "dft"}, "notes": ["The cut breaks 15.5 Ca–O (2.32 to 2.60 Å) and 3.1 Gd–O (2.26 to 2.35 Å) bonds per nm², for the two new faces together.", "The slab's two sides differ, so its energy and stress are their means, and any pair of numbers is in the order of the terminations.", "The slab is bare and stoichiometric. A learned potential (PET-OMat, with Tb for Gd) chose its cut.", "The remaining notes are on the crystal's structure and ground state.", "The gap in r²SCAN is typically 20 to 30% too narrow, by our tests.", "r²SCAN can choose the wrong magnetic order, or give one to a crystal that really has none."], "caution": "Some of these results are doubtful; see the notes after them.", "structure": {"cell": {"a": 8.077, "b": 15.998, "c": 3.552, "beta": 101.28}, "sites": [["Ca", "4b", 0, 0.1127, 0], ["Ca", "4b", 0.1227, 0.3175, 0.3293], ["Gd", "2a", 0.3592, 0, 0.6728], ["B", "2a", 0.7341, 0, 0.3733], ["B", "4b", 0.3093, 0.1944, 0.7549], ["O", "2a", 0.1855, 0, 0.0924], ["O", "2a", 0.5599, 0, 0.2765], ["O", "4b", 0.1521, 0.1718, 0.5572], ["O", "4b", 0.3201, 0.4253, 0.4214], ["O", "4b", 0.3279, 0.269, 0.9502], ["O", "4b", 0.4472, 0.1429, 0.7527]], "relaxed_in": "r²SCAN", "starting_structure": "a measured one from the Crystallography Open Database", "slab": {"atoms": 180, "thickness_A": 17.4, "surface_cell": {"a": 8.96, "b": 14.52, "gamma": 83.4}}}, "values": {"mean_surface_energy_J_per_m2": null, "ionisation_energy_eV": null, "electron_affinity_eV": null}, "ground_state": {"method": "r²SCAN", "program": "dft", "energy_above_hull_meV_per_atom": 0, "magnetic_order": "antiferromagnetic"}, "notes_on_the_results": {"notes": ["As cut, the slab has an electric field inside, from a polar cut or from charge that passes between its sides, and it wasn't relaxed. Another termination of this face needn't have one. Such a field tilts a slab's levels, and makes its energy depend on its thickness. So its figures are unreliable, and none is given as a value."], "on_the_method": {"known_error": "None applies, since it gives no value."}}, "run_times": {"this_property": ["The learned potential PET-OMat, first guess at the structure, which DFT may not use (36 atoms): 14 s on 4 vCPUs (AMD EPYC).", "The learned potential PET-OMat, screening and relaxations of candidate slabs, 10 runs: from 6 s (at most 96 atoms) to 8.7 min (at most 200 atoms, 8 faces) on 16 vCPUs, summing to 28 min.", "r²SCAN single point, 23 runs (spin-polarised): from 18 s (36 atoms, 36 k-points) to 33 min (108 atoms, 49 k-points, cell with vacuum) on 16 vCPUs, summing to 3.8 h.", "r²SCAN single point, 5 runs (spin-polarised, cell with vacuum): from 6.5 min (108 atoms, 49 k-points) to 24 min (180 atoms, 28 k-points) on 32 vCPUs (AMD EPYC), summing to 75 min.", "r²SCAN single point with band energies, 2 runs (36 atoms, bands at 1 k-point, spin-polarised): 26 s (12 k-points) and 30 s (3×3×3 k-mesh) on 16 vCPUs (Intel Xeon).", "HSE06 single point with band energies (36 atoms, 12 k-points, bands at 2 k-points, spin-polarised): 1.9 min on 16 vCPUs (Intel Xeon).", "Together these used 108 vCPU-hours.", "These runs were for 9 cuts of its faces together."]}}